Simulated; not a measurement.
{"material": "amorphous Hf₆₄Zr₂₄Mg₁₂ oxide", "nominal_atomic_percent": {"Hf": 22.22, "Mg": 4.17, "O": 65.28, "Zr": 8.33}, "how_its_cells_were_made": "The learned potential PET-MAD-S 1.6 cooled 6 melts of about 99 atoms (starting temperature 4200 to 4500 K) at 92 to 300 K/ps, with its pressure corrected to DFT's, to 45% of their starting temperature, and then to 300 K in a few ps. VASP, in r²SCAN+rVV10 without spin, then relaxed each glass's atoms and volume at 0 K. Springs kept the hot anions from pairing. So fast a quench leaves more disorder than a real glass has, and the composition may really crystallise or unmix.", "cell": "Number 5 of 6. One cell's values scatter about the glass's.", "atoms_in_the_cell": {"Hf": 22, "Mg": 5, "O": 65, "Zr": 8}, "structure": {"method": "A learned potential's quench, last relaxed in r²SCAN+rVV10 by our DFT code.", "cubic_cell_side_angstrom": 10.858, "positions_angstrom": {"Hf": [[10.37, 6.07, 10.14], [1.19, 5.65, 2.55], [2.54, 0.87, 7.87], [8.14, 7.92, 6.16], [3.43, 8.07, 3.02], [7.95, 8.69, 3.05], [8.39, 8.8, 10.68], [3.5, 9.53, 5.8], [5.06, 0.21, 3.31], [0.87, 0.19, 10.63], [10.79, 8.52, 1.71], [5.9, 6.61, 8.63], [4.65, 4.89, 0.94], [5.21, 8.56, 0.33], [2.47, 3.11, 10.66], [0.83, 3.75, 7.84], [10.82, 6.07, 6.08], [3.23, 3.58, 3.64], [7.23, 0.42, 5.58], [7.4, 3.99, 9.74], [9.98, 2.94, 0.71], [3.43, 6.13, 5.88]], "Mg": [[2.88, 8.56, 8.51], [10.18, 3.58, 3.81], [5.87, 9.78, 8.41], [8.09, 0.74, 2.03], [2.59, 6.67, 10.46]], "O": [[9.35, 2.15, 2.37], [0.08, 5.59, 4.19], [8.28, 3.95, 4.49], [7.23, 10.49, 3.54], [6.47, 8.01, 7.26], [5.2, 4.26, 2.8], [4.48, 2.85, 0.43], [2.75, 3.14, 8.42], [1.52, 7.76, 2.84], [10.4, 5.35, 8.13], [7.67, 10.68, 10.06], [4.59, 5.58, 7.47], [6.1, 0.91, 1.69], [10.4, 8.02, 6.54], [9.85, 10.45, 7.94], [1.75, 10.55, 6.29], [7.33, 5.29, 8.17], [8.66, 9.83, 5.62], [8.89, 1.56, 6.14], [10.16, 1.33, 10.17], [6.1, 5.44, 10.5], [3.61, 1.64, 3.1], [6.63, 8.23, 9.73], [2.66, 4.29, 1.77], [9.81, 8.17, 3.37], [1.25, 10.2, 1.57], [8.68, 3.0, 8.42], [0.69, 1.74, 7.4], [10.47, 3.86, 6.12], [0.68, 3.93, 9.99], [1.4, 2.84, 3.86], [10.51, 9.37, 10.47], [7.69, 2.33, 0.03], [2.82, 5.7, 3.91], [2.57, 1.18, 9.94], [4.16, 7.62, 9.62], [4.22, 7.76, 4.78], [2.99, 10.06, 3.84], [5.3, 10.37, 5.24], [6.94, 0.31, 7.56], [6.95, 8.26, 1.33], [1.81, 5.18, 6.64], [4.64, 9.43, 2.09], [0.96, 6.62, 0.72], [1.14, 1.93, 1.11], [6.23, 1.77, 4.28], [9.42, 7.26, 0.75], [2.66, 7.83, 6.7], [6.54, 3.44, 6.41], [9.03, 9.86, 1.57], [0.1, 0.35, 4.12], [9.25, 7.61, 9.1], [5.02, 10.35, 10.27], [5.82, 2.76, 9.01], [4.05, 6.95, 1.34], [1.25, 7.28, 9.13], [10.71, 4.35, 1.92], [3.34, 4.94, 10.29], [7.2, 7.61, 4.51], [4.3, 4.11, 5.33], [1.59, 10.02, 8.94], [3.98, 10.03, 7.72], [3.98, 1.66, 6.7], [8.79, 6.03, 6.09], [9.05, 4.63, 10.69]], "Zr": [[4.69, 3.34, 7.39], [8.51, 4.06, 6.65], [1.6, 0.88, 3.0], [5.8, 1.34, 10.69], [10.84, 8.69, 8.43], [10.53, 0.31, 6.04], [6.37, 3.69, 4.38], [8.61, 0.97, 8.7]]}}, "density": {"method": "The volume that VASP's r²SCAN+rVV10 gave after the learned potential's quench.", "known_error": "It was 4% from the measured density (root mean square) in 45 oxide glasses and dense films.", "g_per_cm3": 7.55}, "thermal_conductivity": {"method": "Calculated by the harmonic theory of Allen and Feldman, in r²SCAN+rVV10 without spin, by our plane-wave PAW DFT code. That relaxed the cell's atoms again at its volume, to 0.003 eV/Å, and found its force constants by perturbation theory, at 500 eV and Γ. They were interpolated to 4×4×4 wavevectors, with the long-ranged forces of the Born charges. A mode's diffusivity sums its couplings to the others by the heat flux, and we gave that sum's delta function a Gaussian's standard deviation of 1.1 meV, which is four spacings of the lower half of the modes. The modes have Bose–Einstein statistics, and the structure is frozen at every temperature. Anharmonicity, the long free paths of sound waves, any electrons' heat and a film's interfaces are left out.", "known_error": "It usually reads low, and it failed its check on films. For about 55 bulk oxide glasses at room temperature, it gave a median 0.8 of the measured value, and 0.65 to 1.1 for eight in ten. About a quarter of those were measured as diffusivities, which we multiplied by our own heat capacities. For 19 oxide and nitride films the median was 0.8 too, but that range was 0.5 to 1.6, and it predicted the changes between one laboratory's films no better than assuming none. In–Zn and In–Ga–Zn oxides read 0.45 to 0.75, and no oxide of Hf or Zr could be checked. Other temperatures are nearly unchecked, and the cold values can be much lower still, as Si₃N₄'s was at 100 K.", "at_300_k_w_per_m_k": 0.802, "along_x_y_and_z_at_300_k_w_per_m_k": [0.739, 0.831, 0.837], "by_temperature_w_per_m_k": {"100 K": 0.391, "150 K": 0.545, "200 K": 0.66, "250 K": 0.743, "300 K": 0.802, "400 K": 0.875, "500 K": 0.916, "600 K": 0.94}}, "dielectric_response": {"method": "Perturbation theory in r²SCAN+rVV10 by our DFT code, on a shifted 2×2×2 mesh, with the ions' part from the harmonic modes at Γ. One soft mode can dominate that part in a cell.", "known_error": "These weren't themselves checked against measurements. In 356 oxide cells both constants were a median 2% above those of a method in VASP, whose static constant erred by about 25% against measured oxides. That one was 1.6 to 1.8 times too high for five of nine films with much La or Zr, and only 0.4 to 0.6 of the four highest measured constants, those of Nb₂O₅, SrTa₂O₆, LaLuO₃ and a bismuth borate.", "electronic_dielectric_constant": 4.12, "static_dielectric_constant": 17.0, "mean_born_charges_e": {"Hf": 4.82, "Mg": 2.17, "O": -2.42, "Zr": 5.05}}, "notes_on_the_results": {"remarks": ["1 of the 6 melts showed Bragg peaks at first, and ended amorphous only when cooled again, faster."]}, "run_times": ["r²SCAN+rVV10 relaxation, perturbation theory with a field and Allen–Feldman sums in our DFT code (100 atoms): 750 s on 16 vCPUs (AMD EPYC)."]}